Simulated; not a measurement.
{"material": "amorphous Si₅₉Al₂₆Mg₁₅ oxide", "family": "silicate glasses and oxynitrides", "design": {"base": "Si", "second": "Al", "second_percent": 26, "third": "Mg", "third_percent": 15, "fourth": null, "fourth_percent": 0, "nitrogen": 0}, "nominal_atomic_percent": {"Al": 9.56, "Mg": 5.51, "O": 63.24, "Si": 21.69}, "method": "One cell of this glass, which learned potentials quenched from the melt and DFT then relaxed. One cell's values scatter about the glass's. Springs kept the hot anions from pairing. So fast a quench leaves more disorder than a real glass has, and the composition may really crystallise or unmix. VASP then calculated the cells in r²SCAN+rVV10 at one k-point, without spin. A cell counts as relaxed if no force is over 0.15 eV/Å. A learned potential proposes how the ions follow a strain or a field, and directions in which it slides are pinned. That can leave one cell's modulus a fifth too high. The moduli are Voigt's averages, an upper bound. Neighbours are counted within 1.32 times the cation's usual distance to its three nearest anions, and their means are over the cations. The mean bond length averages each kind of bond's median. The formation energy is from the elements' crystals and molecules, whose runs had their own cutoff and k-meshes, with no correction. The electrons' responses are plain r²SCAN's. The spectrum is of independent electrons on a finer mesh, with the empty bands raised by HSE06's shift. Tauc's line is fitted where α is 30,000 to 200,000 per cm, and no gap is given where it ends well below the cells' lowest transitions. The index is at 633 nm, from ε∞ in a finite field, with that spectrum's dispersion.", "check_against_measurements": {"summary": "Against measurements on dense films and bulk glasses of oxides and oxynitrides, this method's mean error, and its root-mean-square error in a change, were: density 1% low and 5% (45 cases); Young's modulus 18% low and 21% (29 cases); index 1% high and 3% (34 cases); dielectric constant κ 3% low and 37% (76 cases); Tauc gap 13% low and 23% (31 cases, and 1 with no value). Over amorphous materials of all sorts, they were 1% high and 2% for 50 bond lengths, and 1% high and 13% for 53 coordination numbers. No formation energy or thermal conductivity was compared.", "properties": {"density": {"bar": "met", "least_change_taken_as_resolved": "12%"}, "Young's modulus": {"bar": "missed, with an error in a change of 21% (23% among films), against a bar of 11% and 64% for predicting no change", "least_change_taken_as_resolved": "26%"}, "refractive index": {"bar": "missed, with an error in a change of 4.1% among films, against a bar of 3.5% and 19% for predicting no change", "least_change_taken_as_resolved": "7%"}, "dielectric constant κ": {"bar": "missed, with an error in a change of 37% (45% among films), against a bar of 15% and 90% for predicting no change", "least_change_taken_as_resolved": "57%"}, "Tauc gap": {"bar": "missed, with an error in a change of 23%, against a bar of 9% and 39% for predicting no change", "least_change_taken_as_resolved": "26%"}, "mean bond length": {"bar": "missed, with an error in a change of 2.7% among films, against a bar of 2% and 22% for predicting no change", "least_change_taken_as_resolved": "4%"}, "mean coordination number": {"bar": "missed, with an error in a change of 13% (15% among films), against a bar of 10% and 69% for predicting no change", "least_change_taken_as_resolved": "17%"}}}, "atoms_in_the_cell": {"Al": 10, "Mg": 5, "O": 64, "Si": 22}, "density_g_per_cm3": 2.676, "youngs_modulus_gpa": 89.105, "mean_coordination": 4.243, "mean_bond_length_angstrom": 1.743, "formation_energy_ev_per_atom": -3.011, "bulk_modulus_gpa": 61.846, "shear_modulus_gpa": 35.363, "failures": [], "structure_from_the_learned_potential": {"cubic_cell_side_angstrom": 10.852, "positions_angstrom": {"Al": [[8.582, 7.403, 0.203], [0.591, 7.964, 1.275], [4.363, 9.808, 9.825], [4.587, 8.325, 7.133], [3.958, 2.92, 6.34], [3.737, 4.167, 3.459], [0.769, 8.921, 5.198], [10.027, 5.031, 4.023], [7.774, 8.979, 8.179], [5.916, 7.133, 9.395]], "Mg": [[3.459, 6.864, 10.334], [4.285, 7.637, 4.185], [0.395, 3.099, 5.736], [6.675, 5.342, 2.822], [6.073, 1.154, 8.016]], "O": [[4.752, 0.853, 1.475], [0.752, 5.153, 4.777], [5.962, 7.198, 3.193], [2.339, 6.259, 6.477], [10.75, 2.313, 7.428], [4.0, 4.354, 7.405], [7.958, 8.68, 4.125], [4.235, 0.449, 3.963], [2.207, 2.656, 6.572], [1.879, 7.761, 4.441], [6.959, 4.824, 5.635], [8.767, 6.215, 3.993], [10.178, 7.973, 5.454], [7.591, 3.901, 1.983], [7.564, 10.718, 7.326], [9.408, 3.829, 5.164], [1.056, 9.578, 1.712], [6.132, 2.997, 8.3], [9.624, 0.555, 2.363], [10.262, 0.089, 10.613], [10.183, 8.268, 0.023], [9.077, 5.798, 0.658], [6.151, 9.829, 2.656], [9.356, 2.486, 0.486], [4.77, 2.967, 10.802], [0.241, 6.486, 2.081], [7.582, 4.115, 10.179], [3.067, 10.273, 0.018], [9.381, 9.391, 8.625], [4.926, 8.269, 10.388], [0.457, 4.687, 10.835], [1.507, 9.443, 6.649], [2.287, 7.758, 0.701], [7.811, 8.112, 1.544], [4.861, 4.581, 2.111], [6.515, 5.718, 8.134], [4.638, 1.166, 6.574], [5.328, 0.469, 9.748], [5.236, 6.925, 6.017], [2.262, 3.454, 2.866], [4.465, 9.357, 5.662], [7.859, 7.235, 6.362], [7.535, 2.199, 6.091], [9.137, 0.494, 5.02], [3.672, 9.337, 2.402], [5.217, 5.712, 10.524], [0.467, 10.273, 4.189], [1.067, 9.279, 9.249], [1.808, 3.004, 9.274], [3.557, 9.495, 8.238], [3.302, 5.803, 4.024], [7.653, 7.651, 9.608], [10.515, 4.11, 2.468], [8.431, 4.135, 7.643], [1.929, 0.675, 8.311], [4.428, 3.339, 4.759], [6.5, 0.093, 5.045], [2.127, 5.602, 8.979], [6.996, 1.76, 0.428], [4.088, 6.928, 8.3], [0.248, 2.037, 3.955], [2.966, 4.73, 0.294], [0.771, 1.857, 1.357], [6.071, 8.565, 8.039]], "Si": [[2.561, 9.338, 1.188], [0.853, 2.834, 2.628], [4.911, 0.066, 5.38], [10.271, 0.535, 3.862], [1.385, 2.141, 7.928], [4.736, 10.579, 2.608], [8.743, 7.548, 4.963], [5.438, 1.515, 0.18], [7.782, 0.601, 5.866], [10.462, 5.275, 1.208], [6.579, 6.174, 6.501], [7.867, 3.137, 0.624], [1.989, 6.213, 4.891], [7.129, 4.156, 8.644], [3.195, 5.672, 7.701], [4.578, 4.471, 0.505], [1.814, 4.393, 10.037], [6.965, 8.443, 2.839], [10.18, 1.172, 0.947], [8.109, 3.704, 6.119], [10.427, 9.545, 9.798], [1.963, 9.949, 8.058]]}}, "structure_relaxed_by_dft": {"cubic_cell_side_angstrom": 10.805, "positions_angstrom": {"Al": [[8.542, 7.364, 0.196], [0.574, 7.925, 1.297], [4.345, 9.781, 9.797], [4.554, 8.295, 7.101], [3.951, 2.905, 6.329], [3.75, 4.135, 3.442], [0.783, 8.873, 5.159], [9.967, 4.997, 3.987], [7.746, 8.913, 8.117], [5.888, 7.117, 9.361]], "Mg": [[3.439, 6.839, 10.305], [4.241, 7.62, 4.145], [0.392, 3.105, 5.713], [6.687, 5.329, 2.864], [6.068, 1.143, 7.987]], "O": [[4.7, 0.88, 1.477], [0.742, 5.112, 4.745], [5.937, 7.18, 3.186], [2.321, 6.249, 6.43], [10.682, 2.329, 7.407], [3.983, 4.344, 7.376], [7.932, 8.666, 4.106], [4.189, 0.471, 3.954], [2.196, 2.645, 6.545], [1.88, 7.724, 4.378], [6.917, 4.805, 5.604], [8.694, 6.176, 3.964], [10.15, 7.919, 5.402], [7.606, 3.885, 2.016], [7.537, 10.648, 7.289], [9.357, 3.805, 5.137], [1.031, 9.543, 1.724], [6.087, 2.99, 8.257], [9.585, 0.554, 2.344], [10.22, 0.07, 10.545], [10.14, 8.212, 0.024], [9.027, 5.761, 0.652], [6.124, 9.814, 2.629], [9.331, 2.474, 0.456], [4.751, 2.973, 10.74], [0.215, 6.449, 2.108], [7.532, 4.097, 10.154], [3.04, 10.237, 0.027], [9.357, 9.323, 8.554], [4.898, 8.244, 10.362], [0.466, 4.66, 10.799], [1.524, 9.355, 6.616], [2.265, 7.717, 0.723], [7.792, 8.093, 1.533], [4.876, 4.562, 2.109], [6.477, 5.702, 8.102], [4.61, 1.158, 6.57], [5.31, 0.477, 9.712], [5.189, 6.896, 5.989], [2.284, 3.432, 2.824], [4.42, 9.315, 5.631], [7.819, 7.216, 6.338], [7.488, 2.179, 6.078], [9.098, 0.495, 4.988], [3.651, 9.297, 2.412], [5.229, 5.708, 10.483], [0.492, 10.246, 4.186], [1.082, 9.193, 9.212], [1.82, 2.974, 9.248], [3.556, 9.467, 8.209], [3.296, 5.762, 3.992], [7.624, 7.619, 9.557], [10.474, 4.071, 2.45], [8.393, 4.125, 7.619], [1.885, 0.656, 8.266], [4.438, 3.313, 4.748], [6.455, 0.085, 5.02], [2.083, 5.577, 8.917], [6.969, 1.751, 0.463], [4.057, 6.908, 8.278], [0.262, 2.035, 3.936], [2.974, 4.751, 0.279], [0.792, 1.832, 1.332], [6.037, 8.527, 8.001]], "Si": [[2.538, 9.302, 1.199], [0.871, 2.814, 2.601], [4.867, 0.071, 5.364], [10.238, 0.54, 3.841], [1.367, 2.132, 7.899], [4.703, 10.554, 2.603], [8.7, 7.515, 4.934], [5.413, 1.522, 0.186], [7.745, 0.588, 5.832], [10.411, 5.241, 1.205], [6.533, 6.151, 6.474], [7.848, 3.126, 0.643], [1.978, 6.176, 4.845], [7.086, 4.147, 8.616], [3.169, 5.66, 7.66], [4.584, 4.472, 0.506], [1.814, 4.375, 9.99], [6.934, 8.425, 2.821], [10.149, 1.156, 0.922], [8.063, 3.683, 6.097], [10.389, 9.472, 9.74], [1.96, 9.886, 8.024]]}}, "run_times": ["melt and quench on the learned potential PET-MAD-S 1.6 (with VASP's single points, to correct its pressure), 6 runs (98 to 103 atoms): 6,030 to 7,673 s each on 4 vCPUs (AMD EPYC).", "r²SCAN+rVV10 relaxation in VASP, 6 runs (98 to 103 atoms): 212 to 540 s each on 16 vCPUs (AMD EPYC, Intel Xeon).", "r²SCAN response to a field in VASP, 4 runs (101 to 103 atoms): 1,126 to 1,630 s each on 16 vCPUs (AMD EPYC).", "r²SCAN+rVV10 force constants in VASP, 4 runs (101 to 103 atoms): 408 to 841 s each on 16 vCPUs (AMD EPYC).", "r²SCAN+rVV10 elastic constants in VASP, 5 runs (98 to 103 atoms): 716 to 1,511 s each on 16 vCPUs (AMD EPYC).", "HSE06 levels in VASP, 4 runs (101 to 103 atoms): 93 to 188 s each on 16 vCPUs (AMD EPYC).", "r²SCAN optical spectrum in VASP, 4 runs (101 to 103 atoms): 401 to 629 s each on 16 vCPUs (AMD EPYC).", "r²SCAN response to a field in VASP (again, by damped steps, as the Born charges had missed their sum rule) (103 atoms): 2,940 s on 16 vCPUs (AMD EPYC).", "r²SCAN+rVV10 elastic constants in VASP, with no result: 584 s on 16 vCPUs (Intel Xeon)."]}